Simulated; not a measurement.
{"formula": "Li2FeF6", "space_group": "P4_2/mnm", "property": "altermagnetism and spin splitting", "method": {"name": "r²SCAN+U (U = 2.5 eV on Fe)", "program": "dft", "known_error": "Its classing of a given order agreed with a second analysis for all 137 antiferromagnets in our tests, so it is as sure as the calculated order and structure."}, "notes": ["These values belong to the calculated collinear order, which may well not be the real one, and another order would have others.", "In the calculated order, spins are opposed in half of the Fe–Fe pairs at 4.67 Å and in half at 5.43 Å. The real crystal's pattern can be another.", "The remaining notes are on the crystal's structure and ground state.", "In our tests on five chlorides and bromides, the gap in r²SCAN with a U was up to 1.5 eV too narrow. We have tested no fluoride, whose gap may be several eV too narrow.", "r²SCAN+U can choose the wrong magnetic order, or give one to a crystal that really has none."], "structure": {"cell": {"a": 4.67, "c": 8.618}, "sites": [["Li", "4e", 0, 0, 0.3467], ["Fe", "2a", 0, 0, 0], ["F", "4f", 0.2933, 0.2933, 0], ["F", "8j", 0.3146, 0.3146, 0.347]], "relaxed_in": "r²SCAN+U (U = 2.5 eV on Fe)", "starting_structure": "a calculated one from the Materials Project"}, "values": {"is_altermagnet": false, "largest_spin_moment_within_a_sphere_μB": 3.32, "best_other_order_less_best_altermagnet_meV_per_magnetic_atom": -3.2}, "ground_state": {"method": "r²SCAN+U", "program": "dft", "energy_above_hull_meV_per_atom": 0, "magnetic_order": "antiferromagnetic"}, "notes_on_the_results": {"notes": ["It isn't an altermagnet, since a translation takes one spin's atoms to the other's, which makes the two spins' bands the same at every k-point. Of the orders that were searched, the best altermagnet lies 3.2 meV per Fe higher. That compares the best order of each sort on the structure and k-points of the search's rougher runs, and so leaves out what each gains by relaxing."]}}